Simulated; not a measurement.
{"formula": "MoCrNi6", "space_group": "Fmmm", "property": "relaxed structure and formation energy", "method": {"name": "r²SCAN", "program": "dft", "known_error": "On magnetic metals in our tests, it missed measured formation enthalpies by 0.08 eV per atom and volumes by 2% on average. Its competing phases and elements may have used any of our builds. Put on one zero, their energies agreed within 0.13 meV per atom in nine of ten, but about one magnetic run in fifty ended in another state."}, "notes": ["A learned potential took the relaxation's first steps, and DFT finished it. No distortion of lower symmetry was looked for, except any that an order of spins or orbitals brings, so the crystal may be unstable against one.", "The hull is built from a list of measured and predicted phases of these elements, in the same method. Most of those were relaxed by a learned potential and then loosely by DFT, which in a few left the potential's cell as it was.", "In our tests the cohesive energies of 22 transition metals missed by 0.4 eV per atom on average, and a compound carries its elements' errors in proportion.", "The states at the Fermi level are averaged over about 0.1 eV.", "A label such as Ni1 counts that element's sites, in the structure's order.", "The formation energy is relative to bcc Mo, antiferromagnetic bcc Cr and ferromagnetic fcc Ni.", "Our list of phases has no other structure of this formula, so none was compared.", "r²SCAN puts the magnetic metals Cr, Fe and Co too low in energy beside many of their compounds, so one that has been made can seem unstable, most of all where that element is among its competing phases. In our tests, the formation energies of CoSb, Co₂P, Zr₂Co, HfCo₂, FeGe, FeSi and Cr₃Si lay about 0.1 to 0.2 eV per atom above measured ones, but those of Pt's alloys with Cr or Fe (CrPt₃, FePt, FePt₃ and Fe₃Pt) lay about as far below.", "r²SCAN can give a metal moments that are too large, or that the real one lacks, and can choose the wrong order."], "structure": {"cell": {"a": 5.039, "b": 7.164, "c": 10.023}, "sites": [["Mo", "4a", 0, 0, 0], ["Cr", "4b", 0, 0, 0.5], ["Ni", "8i", 0, 0, 0.2501], ["Ni", "16j", 0.25, 0.25, 0.1287]], "relaxed_in": "r²SCAN", "before_relaxation": {"source": "a calculated one from the Alexandria database", "space_group": "Fmmm", "cell": {"a": 5.071, "b": 7.247, "c": 10.079}, "sites": [["Mo", "4a", 0, 0, 0], ["Cr", "4b", 0, 0, 0.5], ["Ni", "8i", 0, 0, 0.2522], ["Ni", "16j", 0.25, 0.25, 0.1272]]}}, "values": {"formation_energy_eV_per_atom": 0.043, "energy_above_hull_meV_per_atom": 70, "cohesive_energy_eV_per_atom": 4.59, "band_gap_eV": 0.0, "states_at_fermi_level_per_eV_per_atom": 0.89, "unenhanced_sommerfeld_coefficient_mJ_per_K2_per_mol_of_atoms": 2.11, "density_g_per_cm3": 9.18, "volume_Å3_per_atom": 11.31, "magnetic_order": "antiferromagnetic", "kind_of_order_is_decided_in_this_method": true, "net_moment_μB_per_formula_unit": 0.0, "dimensions_of_bonding": 3, "is_polar": false, "nearest_neighbours_Å": {"Ni–Ni": 2.43, "Cr–Ni": 2.5, "Mo–Ni": 2.51}, "neighbours": {"Mo": "10 Ni (2 at 2.51 and 8 at 2.54 Å) and 2 Cr at 2.52 Å [cuboctahedron]", "Cr": "10 Ni (2 at 2.50 and 8 at 2.54 Å) and 2 Mo at 2.52 Å [cuboctahedron]", "Ni1": "10 Ni (8 at 2.50 and 2 at 2.52 Å), 1 Cr at 2.50 Å and 1 Mo at 2.51 Å [cuboctahedron]", "Ni2": "8 Ni at 2.43 to 2.58 Å, 2 Mo at 2.54 Å and 2 Cr at 2.54 Å [cuboctahedron]"}, "lowest_mixture_of_other_formulas": [{"formula": "MoNi3", "space_group": "Pmmn", "share_of_atoms": 0.5, "formation_energy_eV_per_atom": -0.054, "structure_is_from": "the Materials Project"}, {"formula": "Ni", "share_of_atoms": 0.375}, {"formula": "Cr", "share_of_atoms": 0.125}], "energy_above_that_mixture_meV_per_atom": 70}, "run_times": {"relaxation_and_ground_state": ["The learned potential PET-OMat, first guess at the structure, which DFT may not use (8 atoms): 8 s on 4 vCPUs (AMD EPYC).", "r²SCAN single point, 2 runs (8 atoms, spin-polarised): 43 s (128 k-points) and 75 s (480 k-points, light settings) on 4 vCPUs (AMD EPYC).", "r²SCAN relaxation, 4 runs (spin-polarised, 5 steps): from 15 s (8 atoms, 432 k-points) to 1.7 min (32 atoms, 120 k-points) on 16 vCPUs (AMD EPYC), summing to 3.5 min.", "r²SCAN single point, 4 runs (8 atoms, light settings): from 11 s (480 k-points) to 22 s (512 k-points, spin-polarised) on 4 vCPUs (AMD EPYC), summing to 72 s.", "r²SCAN single point, 11 runs (spin-polarised): from 14 s (16 atoms, 240 k-points, light settings) to 87 s (32 atoms, 288 k-points) on 16 vCPUs (AMD EPYC), summing to 5.8 min.", "r²SCAN single point with band energies (16 atoms, 576 k-points, bands at 208 k-points, spin-polarised): 35 s on 16 vCPUs (AMD EPYC).", "Together these used 2.8 vCPU-hours."]}}